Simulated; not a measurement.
{"series": "Single impacts of Br at 25 eV on Si(100)-(2×1), with one Cl on each dimer atom, along the normal", "what_changes": "the aim", "about": "These values are gathered from the members' own records, and the series may have further members that aren't given here. A pair of members is compared in the methods that have both. The methods disagree on it if two put it in opposite orders, each by more than any stated margin, and it's otherwise too close to tell if one is within that margin. Signs are counted likewise. A percentage is null where the mean size is within the margin. Agreement between methods doesn't show that they're right.", "quantities": [{"quantity": "the share of its energy that the projectile takes away, in %", "methods_and_checks": ["Each value is from one trajectory of a neutral atom into a slab at rest, by Born–Oppenheimer dynamics in VASP in the functional that is named. It hasn't been checked against measurements. The periodic cells are small, which can change what leaves and the damage. Such cells were tested against much larger ones with Ar, on a learned potential. Where either cell lost an atom off its top, both lost as many in about 70%. The counts of broken bonds differed by 28% of their mean. Bonds are judged by distance."], "members": [{"member": "a point 0.1 Å from the highest Si atom", "note": "In r²SCAN: The Br stays, and once relaxed lies 1.4 Å above the host's top, bonded to 2 Si (2.34 to 2.49 Å). Nothing leaves within 438 fs. Once relaxed, atoms of the slab that have moved by over 1 Å: 1 Si and 3 Cl (the deepest began level with the host's top). The furthest move is 3.91 Å. Bonds between its remaining atoms that are broken: 2 Si–Si and 1 Si–Cl. New ones: 2 Si–Cl (2.16 to 2.26 Å). Its own record lists a doubt.", "r²SCAN": 0.0, "PBEsol": 0.0, "RPBE": 0.0}, {"member": "point 1 of an evenly scattered sequence", "note": "In r²SCAN: The Br stays, and once relaxed lies 1.5 Å beneath the host's top, bonded to 2 Si (2.44 to 2.46 Å). Nothing leaves within 590 fs. Once relaxed, atoms of the slab that have moved by over 1 Å: 2 Si (the deepest began 6.6 Å beneath the host's top). The furthest move is 5.39 Å. Bonds between its remaining atoms that are broken: 4 Si–Si. New ones: 7 Si–Si (2.29 to 2.77 Å). Its own record lists a doubt.", "r²SCAN": 0.0}]}, {"quantity": "the projectile's greatest depth beneath the host's highest atom, in Å", "methods_and_checks": ["Each value is from one trajectory of a neutral atom into a slab at rest, by Born–Oppenheimer dynamics in VASP in the functional that is named. It hasn't been checked against measurements."], "members": [{"member": "a point 0.1 Å from the highest Si atom", "note": "Its own record lists a doubt.", "r²SCAN": 0.54, "PBEsol": 1.13, "RPBE": 0.89}, {"member": "point 1 of an evenly scattered sequence", "note": "Its own record lists a doubt.", "r²SCAN": 4.34}]}, {"quantity": "the greatest kinetic energy of any of the slab's atoms, in eV", "methods_and_checks": ["Each value is from one trajectory of a neutral atom into a slab at rest, by Born–Oppenheimer dynamics in VASP in the functional that is named. It hasn't been checked against measurements."], "members": [{"member": "a point 0.1 Å from the highest Si atom", "note": "Its own record lists a doubt.", "r²SCAN": 13.71, "PBEsol": 14.12, "RPBE": 13.23}, {"member": "point 1 of an evenly scattered sequence", "note": "Its own record lists a doubt.", "r²SCAN": 10.11}]}, {"quantity": "the potential energy at the step with the greatest force on the projectile, in eV", "methods_and_checks": ["Single points in VASP on structures from one r²SCAN trajectory for each member, counted from the slab at rest and the projectile far away. All the methods share those structures, and what an impact leaves is partly chance, so their agreement doesn't make a jump between members a trend. No such energy has been checked against a measurement."], "members": [{"member": "a point 0.1 Å from the highest Si atom", "note": "Its own record lists a doubt.", "r²SCAN": 6.72, "r²SCAN+rVV10": 6.56, "PBEsol": 5.91, "RPBE": 6.99}, {"member": "point 1 of an evenly scattered sequence", "note": "Its own record lists a doubt.", "r²SCAN": 7.35, "r²SCAN+rVV10": 7.11, "PBEsol": 6.39, "RPBE": 8.16}], "agreement": {"margin": 0.2, "all methods": {"on_each_member's_sign": {"agree": 2, "disagree": 0}, "on_each_pair's_order": {"agree": 1, "disagree": 0}}, "r²SCAN+rVV10 against r²SCAN": {"on_each_member's_sign": {"agree": 2, "disagree": 0}, "on_each_pair's_order": {"agree": 1, "disagree": 0}, "mean_difference": -0.2, "mean_absolute_difference_as_percent_of_the_mean_size": 2.8, "mean_absolute_difference_in_changes_between_members_as_percent_of_their_mean_size": 12.7}, "PBEsol against r²SCAN": {"on_each_member's_sign": {"agree": 2, "disagree": 0}, "on_each_pair's_order": {"agree": 1, "disagree": 0}, "mean_difference": -0.885, "mean_absolute_difference_as_percent_of_the_mean_size": 12.6, "mean_absolute_difference_in_changes_between_members_as_percent_of_their_mean_size": 23.8}, "RPBE against r²SCAN": {"on_each_member's_sign": {"agree": 2, "disagree": 0}, "on_each_pair's_order": {"agree": 1, "disagree": 0}, "mean_difference": 0.54, "mean_absolute_difference_as_percent_of_the_mean_size": 7.7, "mean_absolute_difference_in_changes_between_members_as_percent_of_their_mean_size": 85.7}}}]}